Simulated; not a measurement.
{"property": "formation energy and charge levels of a defect in a 2D semiconductor or insulator", "host": "monolayer WSe₂ (2H) under 2% biaxial compression", "formula": "WSe2", "defect": "Hf on a site of W", "symbol": "Hf_W", "series": ["Atoms on a site of W, in monolayer WSe₂ under 2% biaxial compression, with what is put in changing", "Hf_W in monolayer WSe₂, with the biaxial strain changing"], "method": "Plane-wave PAW DFT in our DFT code, on a free-standing monolayer that repeats only in its plane, with no symmetry and no vibrations. r²SCAN+rVV10 made 60 rough relaxations in a cell of 48 sites at one k-point, from different sites, remade bonds, random moves and net spins, and from the lowest neutral shapes among 120 relaxations in a learned potential. The search had no starts from the learned potential PET-MAD. In 3,051 other cases its starts gave a neutral form over 0.1 eV (4% of a typical gap) below the other first starts' in 1.0%, and such a form of another defect in 2.4%. That test covered only neutral states. r²SCAN+rVV10 relaxed the lowest few at each charge in the main cell of 108 sites at Γ, and HSE06, which has no dispersion here, relaxed the lowest few of those, and each charge's shape at the next. r²SCAN+rVV10 also tried HSE06's lowest. rev-vdW-DF2 relaxed only r²SCAN+rVV10's lowest, or failing that HSE06's. Each of these three functionals has its own lattice, which is strained and held. Forces were brought under 0.025 eV/Å. The charges from −2 to +2 were tried. The screened hybrid is a single point on HSE06's structure. It is r²SCAN with a share of exact exchange that follows the sheet's calculated screening, from 7% at short range to 100% at long range. Spin–orbit coupling is only in the values that name it, which are single points with any moment along the normal. Each listed charge's lowest state in the main cell was tested by our DFT code's search for lower electronic states. A charged cell is corrected to a lone defect by our own form of the dielectric-slab correction (after Komsa and others, Phys. Rev. X 4, 031044), with r²SCAN+rVV10's static polarisabilities and the far atoms' potentials.", "lab_check_and_known_error": "This kind missed its lab check for levels, sites and ionisation energies, and passed it for the type of doping. The levels were measured by tunnelling in Mo and W dichalcogenides on substrates, while these sheets are free, and are themselves uncertain by 0.1 to 0.35 eV. With spin–orbit shifts added, HSE06's one-electron levels missed 21 measured depths by 0.30 eV on average (14% of the gap, against a mark of 10%), mostly by being shallower, and ordered 87% of clearly different pairs rightly. Its charge transition levels missed 12 by 0.29 eV (15%), the screened hybrid's by 0.27 (14%), and both ordered only 55% rightly. HSE06 had the measured type of doping in 24 of 26 cases, and the site, shape or spin in 10 of 14, some of them measured on thicker crystals, and two hosts' ionisation energies missed by 3% on average. Before doubtful measurements were set aside those were 25 of 29, 10 of 15 and, for three hosts, 6%. No formation energy was checked against a measurement. In r²SCAN+rVV10, and mostly in Mo and W dichalcogenides, a cell about twice as large moved formation energies and levels by 0.02 eV on average (under 1% of the mean energy or gap), though a shallow carrier's can move by 0.2. In that functional VASP repeated 49 formation energies to 0.02 eV on average (0.7% of their mean size), and 99 levels to under 0.01 eV (0.3% of the gap). In 59 cases from across this kind, a search with three times the starts found an HSE06 state that was over 0.1 eV lower (4% of a typical gap) at 10 of 195 charges, by up to 0.85 eV, though at none in a Mo or W dichalcogenide.", "definitions": "A defect counts as named while its guests stay near their sites and no other atom leaves its own by most of a bond. Other defects of the same atoms, such as swaps, weren't searched in full. Charge transition levels are thermodynamic, between the lowest shapes and spins found at each charge, and include the weakly screened energy of charging a sheet in vacuum. Of the band gaps, only the screened hybrid's and G₀W₀'s have that energy too, so a level just beyond another method's edge (a negative depth) can be inside a free sheet's gap. The screened hybrid's depths can be a few tenths of an eV too large, as its gap is mostly wider than G₀W₀'s and lacks spin–orbit coupling. A substrate or a dielectric would narrow the gap, and make donors and acceptors shallower. A carrier spreads over the cell if its mean weight on the outer half of the atoms is over 60% of that on all. A charge that is only such a carrier isn't counted, and a method that doesn't hold a charge has no value for its levels. A defect that is positive at mid-gap acts as a donor, and one that is negative as an acceptor, while a neutral one may still be a deep trap. There two charges are given where a level lies within 0.1 eV, and a neutral defect's spread carrier counts as given up. The screening length is 2π times the in-plane polarisability. One-electron levels are Kohn–Sham eigenvalues above that method's valence band, aligned by the far atoms with no charge correction. They're among the ten bands on either side of the last filled one, less those that spread over the cell. Without spin or spin–orbit coupling each holds two electrons. HSE06's solid reservoirs have r²SCAN+rVV10's cells, which are scaled to its own minimum unless they hold layers, chains or molecules. In a limit that is rich in one of the host's elements, the monolayer sets the other's, and no further compound is considered. A method in which the monolayer is unstable against its elements has no such limits. Heights count from the bent sheet, and nearest atoms are in Å from the defect's middle, with z along the normal. Moments are Hirshfeld's. A small v is a vacancy.", "notes": ["Hf_W(+1) is counted, in r²SCAN+rVV10 and the runs that start from it, with a net spin of 1 μB.", "Hf_W(+1) has another spin within 0.05 eV in HSE06, so its spin is undecided.", "Hf_W(0) has another spin within 0.05 eV in HSE06, so its spin is undecided.", "Hf_W(0) ended with other moments in r²SCAN+rVV10 with spin–orbit coupling than it started with.", "At the charge +2, HSE06 didn't hold a further hole at the defect."], "host_values": {"lattice_constants_Å": {"HSE06": [3.221], "r²SCAN+rVV10": [3.233], "rev-vdW-DF2": [3.238]}, "bonds_in_HSE06_Å": {"W–Se": [2.51]}, "band_gap_eV": {"HSE06": 2.15, "screened hybrid": 2.67, "r²SCAN+rVV10": 1.77, "rev-vdW-DF2": 1.55, "r²SCAN+rVV10 with spin–orbit coupling": 1.42}, "valence_band_from_the_vacuum_eV": {"HSE06": -5.4, "screened hybrid": -5.7, "r²SCAN+rVV10": -5.26, "rev-vdW-DF2": -5.24, "r²SCAN+rVV10 with spin–orbit coupling": -5.03}, "static_screening_length_in_r²SCAN+rVV10_Å": 43.5, "formation_energy_eV_per_formula_unit": {"HSE06": -1.9, "r²SCAN+rVV10": -1.58, "rev-vdW-DF2": -1.44}}, "formation_energy_when_neutral_eV": {"from hcp Hf and bcc W": {"HSE06": -0.35, "r²SCAN+rVV10": -0.62, "rev-vdW-DF2": -0.44}, "on the two limits": "They are lower bounds, since a guest's own compounds with the host's elements may form first, which can raise them by several eV.", "W-rich, with Hf from hcp Hf": {"HSE06": -0.35, "r²SCAN+rVV10": -0.62, "rev-vdW-DF2": -0.44}, "Se-rich, with Hf from hcp Hf": {"HSE06": -2.25, "r²SCAN+rVV10": -2.21, "rev-vdW-DF2": -1.89}}, "charge_with_the_Fermi_level_at_mid_gap": {"HSE06": "-1", "screened hybrid": "-1", "r²SCAN+rVV10": "-1", "rev-vdW-DF2": "-1"}, "charges_stable_within_the_gap": {"HSE06": [0, -1, -2], "screened hybrid": [1, 0, -1, -2]}, "charge_transition_levels": [{"transition": "(+1/0)", "caution": "Some of these results are doubtful; see the notes after them.", "from_the_vacuum_eV": {"HSE06": -5.53, "screened hybrid": -5.53, "r²SCAN+rVV10": -5.48, "rev-vdW-DF2": -5.46}, "above_the_valence_band_eV": {"HSE06": -0.12, "screened hybrid": 0.17, "r²SCAN+rVV10": -0.21, "rev-vdW-DF2": -0.22}, "below_the_conduction_band_eV": {"HSE06": 2.27, "screened hybrid": 2.5, "r²SCAN+rVV10": 1.98, "rev-vdW-DF2": 1.77}, "notes_on_the_results": {"caution": ["At the charge +1, r²SCAN+rVV10 has another shape or spin than HSE06, and rev-vdW-DF2 starts from that."]}}, {"transition": "(0/-1)", "from_the_vacuum_eV": {"HSE06": -4.72, "screened hybrid": -4.73, "r²SCAN+rVV10": -4.7, "rev-vdW-DF2": -4.71, "r²SCAN+rVV10 with spin–orbit coupling": -4.56}, "above_the_valence_band_eV": {"HSE06": 0.68, "screened hybrid": 0.97, "r²SCAN+rVV10": 0.56, "rev-vdW-DF2": 0.53, "r²SCAN+rVV10 with spin–orbit coupling": 0.46}, "below_the_conduction_band_eV": {"HSE06": 1.47, "screened hybrid": 1.7, "r²SCAN+rVV10": 1.2, "rev-vdW-DF2": 1.02, "r²SCAN+rVV10 with spin–orbit coupling": 0.96}}, {"transition": "(-1/-2)", "from_the_vacuum_eV": {"HSE06": -3.85, "screened hybrid": -3.86, "r²SCAN+rVV10": -3.84, "rev-vdW-DF2": -3.87, "r²SCAN+rVV10 with spin–orbit coupling": -3.77}, "above_the_valence_band_eV": {"HSE06": 1.56, "screened hybrid": 1.84, "r²SCAN+rVV10": 1.42, "rev-vdW-DF2": 1.37, "r²SCAN+rVV10 with spin–orbit coupling": 1.26}, "below_the_conduction_band_eV": {"HSE06": 0.6, "screened hybrid": 0.83, "r²SCAN+rVV10": 0.34, "rev-vdW-DF2": 0.18, "r²SCAN+rVV10 with spin–orbit coupling": 0.16}}], "agreement_of_the_methods": "HSE06, r²SCAN+rVV10 and rev-vdW-DF2 agree on the sign of the formation energy from the elements, and span 0.27 eV, or 44% of the largest. HSE06, screened hybrid, r²SCAN+rVV10 and rev-vdW-DF2 agree on its charge at mid-gap. From the vacuum, the 4 functionals' (+1/0) levels span 0.07 eV, or 3% of HSE06's gap. From the vacuum, the 4 functionals' (0/-1) levels span 0.03 eV, or 1% of HSE06's gap. From the vacuum, the 4 functionals' (-1/-2) levels span 0.03 eV, or 1% of HSE06's gap.", "states": [{"charge": 1, "method": "HSE06", "net_spin_μB": 3, "structure": "One Hf lies on a site of W, with 6 Se at 2.60 Å and 6 W at 3.32 Å.", "largest_moments_μB": ["Hf 0.31", "W 0.28", "W 0.28", "W 0.28", "W 0.28", "W 0.28", "W 0.28"], "Bader_charges_e": ["Hf +1.86"], "one_electron_levels_in_the_gap_eV": {"HSE06": ["1.89: up, empty, 59% on W, 41% on Se", "0.50 (×3): down, empty, 58% on W, 33% on Se, 9% on Hf"]}, "charge_correction_eV": 0.73, "nearest_atoms": ["Hf 0.00 0.00 0.00", "Se 1.70 -0.98 1.70", "Se -1.71 -0.98 1.70", "Se -1.71 -0.98 -1.70", "Se 0.00 1.97 1.70", "Se 0.00 1.97 -1.70", "Se 1.70 -0.98 -1.70", "W 1.69 -2.86 0.00", "W 3.32 -0.03 0.00", "W 1.63 2.89 0.00", "W -3.32 -0.03 0.00", "W -1.69 -2.86 0.00", "W -1.63 2.89 0.00"], "next_states_found": [{"higher_by_eV": {"HSE06": 0.02}, "net_spin_μB": 1, "structure": "One Hf lies on a site of W, with 6 Se at 2.60 Å and 6 W at 3.32 Å."}]}, {"charge": 0, "method": "HSE06", "net_spin_μB": 2, "structure": "One Hf lies 0.06 Å sideways from a site of W, with 6 Se at 2.59 (×4) and 2.63 (×2) Å and 6 W at 3.21 (×2), 3.31 (×2) and 3.36 (×2) Å.", "largest_moments_μB": ["W 0.29", "W 0.29", "W 0.29", "W 0.29", "Hf 0.20"], "Bader_charges_e": ["Hf +1.84"], "one_electron_levels_in_the_gap_eV": {"HSE06": ["1.98: up, empty, 54% on W, 46% on Se", "0.62 (×2): down, empty, 57% on W, 34% on Se, 10% on Hf"], "r²SCAN+rVV10 with spin–orbit coupling": ["0.18 (×2): empty"]}, "nearest_atoms": ["Hf 0.00 0.00 0.00", "Se 0.00 2.01 1.69", "Se 0.00 2.01 -1.69", "Se 1.70 -0.92 1.72", "Se 1.70 -0.92 -1.72", "Se -1.70 -0.92 1.72", "Se -1.70 -0.92 -1.72", "W 1.62 -2.77 0.00", "W -1.62 -2.77 0.00", "W 3.31 0.02 0.00", "W -3.31 0.02 0.00", "W -1.62 2.95 0.00", "W 1.62 2.95 0.00"], "next_states_found": [{"higher_by_eV": {"HSE06": 0.01}, "net_spin_μB": 0, "structure": "One Hf lies 0.05 Å sideways from a site of W, with 6 Se at 2.59 (×4) and 2.62 (×2) Å and 6 W at 3.22 (×2), 3.30 (×2) and 3.36 (×2) Å. Its moments are opposed (a broken-symmetry state), so this isn't a true gap between multiplets."}]}, {"charge": -1, "method": "HSE06", "net_spin_μB": 1, "structure": "One Hf lies 0.06 Å sideways from a site of W, with 6 Se at 2.57 (×2) and 2.61 (×4) Å and 6 W at 3.20 (×2), 3.27 (×2) and 3.35 (×2) Å.", "largest_moments_μB": ["W 0.28", "W 0.28", "Hf 0.09"], "Bader_charges_e": ["Hf +1.82"], "one_electron_levels_in_the_gap_eV": {"HSE06": ["0.16 (×2): up, filled, 64% on W, 31% on Se", "0.09: down, filled, 58% on W, 33% on Se, 9% on Hf", "0.17: down, filled, 66% on W, 29% on Se, 5% on Hf", "0.78: down, empty, 56% on W, 35% on Se, 9% on Hf"], "r²SCAN+rVV10 with spin–orbit coupling": ["0.03: filled", "0.16: filled", "0.29: empty"]}, "charge_correction_eV": 0.79, "nearest_atoms": ["Hf 0.00 0.00 0.00", "Se 1.63 -0.94 1.75", "Se 1.64 -0.94 -1.75", "Se -0.05 1.98 -1.71", "Se -1.74 -0.94 1.71", "Se -1.74 -0.94 -1.71", "Se -0.05 1.97 1.71", "W 1.57 -2.79 0.00", "W 3.20 0.03 0.00", "W 1.59 2.85 0.00", "W -1.67 -2.81 0.00", "W -1.65 2.92 0.00", "W -3.35 -0.03 0.00"]}, {"charge": -2, "method": "HSE06", "net_spin_μB": 0, "structure": "One Hf lies on a site of W, with 6 Se at 2.60 Å and 6 W at 3.26 Å.", "Bader_charges_e": ["Hf +1.80"], "one_electron_levels_in_the_gap_eV": {"HSE06": ["0.18: filled, 51% on W, 37% on Se, 12% on Hf", "0.32 (×2): filled, 60% on W, 33% on Se, 6% on Hf"], "r²SCAN+rVV10 with spin–orbit coupling": ["0.05 (×2): filled", "0.28 (×2): filled"]}, "charge_correction_eV": 3.14, "nearest_atoms": ["Hf 0.00 0.00 0.00", "Se 0.00 1.94 -1.73", "Se -1.68 -0.97 1.73", "Se -1.68 -0.97 -1.73", "Se 0.00 1.94 1.73", "Se 1.68 -0.97 1.73", "Se 1.68 -0.97 -1.73", "W 1.62 2.83 0.00", "W -1.62 2.83 0.00", "W 1.64 -2.82 0.00", "W 3.26 -0.01 0.00", "W -3.26 -0.01 0.00", "W -1.64 -2.82 0.00"]}], "run_times": ["r²SCAN+rVV10 single point in our DFT code (48 atoms): 22 s on 4 vCPUs (AMD EPYC).", "r²SCAN+rVV10 rough relaxations of the search, up to eight in turn, in our DFT code, 15 runs (48 atoms): 63 to 1,187 s each on 4 vCPUs (AMD EPYC 9755).", "relaxations with a learned potential, and not DFT (48 atoms): 4 s on one shared H100.", "r²SCAN+rVV10 single point in our DFT code, 6 runs (108 atoms): 73 to 171 s each on 16 vCPUs (AMD EPYC 9755, Intel Xeon, Intel Xeon 6975P-C).", "r²SCAN+rVV10 relaxation in our DFT code, 8 runs (108 atoms): 82 to 251 s each on 16 vCPUs (AMD EPYC 9755).", "HSE06 single point in our DFT code (108 atoms): 206 s on 16 vCPUs (Intel Xeon).", "HSE06 relaxation in our DFT code, 9 runs (108 atoms): 12 to 26 s each on one H100.", "HSE06 search for a lower electronic state in our DFT code, 4 runs (108 atoms): 40 to 82 s each on one H100.", "r²SCAN+rVV10 search for a lower electronic state in our DFT code, 5 runs (108 atoms): 462 to 1,405 s each on 16 vCPUs (AMD EPYC 9755, Intel Xeon 6975P-C).", "screened hybrid single point in our DFT code (108 atoms): 26 s on one H100.", "screened hybrid single point with a search for a lower electronic state in our DFT code, 4 runs (108 atoms): 46 to 106 s each on one H100.", "rev-vdW-DF2 single point in our DFT code (108 atoms): 39 s on 16 vCPUs (Intel Xeon).", "rev-vdW-DF2 relaxation with a search for a lower electronic state in our DFT code, 4 runs (108 atoms): 90 to 498 s each on 16 vCPUs (AMD EPYC 9755, Intel Xeon 6975P-C).", "r²SCAN+rVV10 spin–orbit single point in our DFT code (108 atoms): 21 s on one H100.", "r²SCAN+rVV10 spin–orbit single point with a search for a lower electronic state in our DFT code, 4 runs (108 atoms): 21 to 64 s each on one H100."]}